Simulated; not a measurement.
{"formula": "BaAg2O4", "space_group": "I4_1/a", "property": "band gap under pressure", "method": {"name": "r²SCAN, from cells of slightly less and more volume with the shape and atoms relaxed, at 0 K", "program": "dft", "known_error": "In our tests of r²SCAN on nine mostly stiff crystals without moments, the gap's dE/d ln V was on average 1.0 eV from the measured one and its dE/dP 7 meV per GPa, though a soft crystal's error per GPa can be many times that."}, "notes": ["The remaining notes are on the crystal's structure and ground state.", "In our tests on oxides and fluorides of Cu or Ag that is beyond divalent, the gap in r²SCAN was typically 45 to 65% narrower than HSE06's, which may itself be too wide."], "values": {"gap_slope_with_pressure_meV_per_GPa": 11.8, "gap_slope_with_log_volume_eV": -1.06, "least_direct_gap_slope_with_log_volume_eV": -1.76, "hydrostatic_bulk_modulus_GPa": 90.1}, "structure": {"origin_choice": 2, "cell": {"a": 6.41, "c": 10.29}, "sites": [["Ag", "8c", 0, 0, 0], ["Ba", "4b", 0, 0.25, 0.625], ["O", "16f", 0.1413, 0.0159, 0.8267]], "relaxed_in": "r²SCAN", "starting_structure": "a calculated one from the Open Quantum Materials Database"}, "ground_state": {"method": "r²SCAN", "program": "dft", "energy_above_hull_meV_per_atom": 0, "band_gap_eV": 1.31, "magnetic_order": "none"}, "notes_on_the_results": {"notes": ["With 2% less and more volume (steps of 0.02 in ln V), and the shape and atoms relaxed, the pressure changes by +1.88 and −1.73 GPa, which is a bulk modulus of 90.1 GPa. Each 1% of volume changes a by 0.47% and c by 0.06%.", "The r²SCAN gap changes by +20 meV when squeezed and by −22 meV when stretched, so dE/d ln V is −1.06 eV and dE/dP is 11.8 meV per GPa.", "The least direct gap changes by +32 meV when squeezed and by −38 meV when stretched, so its dE/d ln V is −1.76 eV and its dE/dP is 19.5 meV per GPa."]}, "run_times": {"this_property": ["r²SCAN relaxation in a fixed cell, 5 runs (14 atoms, 200 k-points): from 9 s (2 steps) to 14 s (3 steps) on 16 vCPUs (AMD EPYC), summing to 55 s.", "r²SCAN single point with band energies, 3 runs (14 atoms, 4×4×4 k-mesh, bands at 47 k-points): 17 to 21 s each on 4 vCPUs (AMD EPYC), summing to 57 s.", "Together these used 18 vCPU-minutes."]}}